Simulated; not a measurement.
{"formula": "CuPO4", "space_group": "Cc", "property": "electric field gradients and quadrupole couplings", "method": {"name": "r²SCAN+rVV10", "program": "dft", "known_error": "In our tests on 74 crystals, 83 quadrupole couplings of various elements lay typically 10% from the measured ones, and within 25% four times in five, though small ones can be far off."}, "notes": ["The gradients are for atoms at rest. Vzz is the tensor's principal value of largest size. A coupling is the size of eQVzz/h, for the isotope's tabulated quadrupole moment Q (Stone, IAEA, INDC(NDS)-0833, 2021). A site's number counts its element's sites in the structure's order.", "The remaining notes are on the crystal's structure and ground state.", "In our tests on oxides and fluorides of Cu or Ag that is beyond divalent, the gap in r²SCAN+rVV10 was typically 45 to 65% narrower than HSE06's, which may itself be too wide."], "caution": "Some of these results are doubtful; see the notes after them.", "structure": {"cell": {"a": 5.18, "b": 9.601, "c": 5.778, "beta": 107.84}, "sites": [["Cu", "4a", 0, 0.1374, 0], ["P", "4a", 0.0962, 0.3699, 0.6467], ["O", "4a", 0.137, 0.2846, 0.8767], ["O", "4a", 0.1623, 0.2862, 0.4383], ["O", "4a", 0.3321, 0.0484, 0.0709], ["O", "4a", 0.3451, 0.4715, 0.6908]], "relaxed_in": "r²SCAN+rVV10", "starting_structure": "a calculated one from the Alexandria database"}, "values": {"sites": {"Cu": {"Vzz_1e21_V_per_m2": -19.3, "asymmetry": 0.11, "Vzz_axis": "at 78° to its shortest bond (to O)", "isotope": "63Cu", "quadrupole_coupling_size_MHz": 102, "highest_NQR_line_MHz": 51.3}, "P": {"Vzz_1e21_V_per_m2": 3.23, "asymmetry": 0.43}, "O1": {"Vzz_1e21_V_per_m2": 11.9, "asymmetry": 0.73, "isotope": "17O", "quadrupole_coupling_size_MHz": 7.39, "highest_NQR_line_MHz": 2.05}, "O2": {"Vzz_1e21_V_per_m2": -13.5, "asymmetry": 0.69, "isotope": "17O", "quadrupole_coupling_size_MHz": 8.37, "highest_NQR_line_MHz": 2.33}, "O3": {"Vzz_1e21_V_per_m2": 9.85, "asymmetry": 0.98, "isotope": "17O", "quadrupole_coupling_size_MHz": 6.1, "highest_NQR_line_MHz": 1.62}, "O4": {"Vzz_1e21_V_per_m2": -12.3, "asymmetry": 0.5, "isotope": "17O", "quadrupole_coupling_size_MHz": 7.64, "highest_NQR_line_MHz": 2.19}}}, "ground_state": {"method": "r²SCAN+rVV10", "program": "dft", "energy_above_hull_meV_per_atom": 120, "magnetic_order": "none"}, "notes_on_the_results": {"notes": ["Among the atoms of Cu, Vzz lies along 2 different directions.", "By Löwdin's projections, Cu's d orbitals hold 9.12 electrons, and dxy + dx²−y² − (dxz + dyz)/2 − dz² is −0.72, with z along the axis of Vzz. These counts move charge from anions to cations, so they compare only between sites with like neighbours, and to about 0.03 electron. A positive imbalance makes Vzz more positive, but uneven p orbitals, which aren't counted, often outweigh it.", "Where the asymmetry is near 1, Vzz's sign and axis say little.", "The remaining notes are on the crystal's structure and ground state.", "The crystal's strongest bonds, judged by their lengths, formed layers before its relaxation, and now form a three-dimensional network.", "Another structure of this formula, one built by analogy with a form of AuPO₄, in space group C2/c, lies 38 meV per atom below the crystal."]}, "run_times": {"this_property": ["r²SCAN+rVV10 single point with electric field gradients (12 atoms, 294 k-points): 12 s on 16 vCPUs (Intel Xeon).", "r²SCAN+rVV10 single point (12 atoms, 294 k-points): 13 s on 16 vCPUs (Intel Xeon).", "Together these used 6.7 vCPU-minutes."]}}